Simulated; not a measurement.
{"formula": "TiIrPdZn", "space_group": "I-4m2", "property": "relaxed structure and formation energy", "method": {"name": "r²SCAN", "program": "dft", "known_error": "On alloys and other crystals with few anions or none in our tests, it missed measured formation enthalpies by 0.05 eV per atom and volumes by 1.5% on average. Its competing phases and elements may have used any of our builds. Put on one zero, their energies agreed within 0.13 meV per atom in nine of ten, but about one magnetic run in fifty ended in another state."}, "notes": ["A learned potential took the relaxation's first steps, and DFT finished it. No distortion of lower symmetry was looked for, except any that an order of spins or orbitals brings, so the crystal may be unstable against one.", "The values with spin–orbit coupling rest on a further run, with no atom moved. All the others leave it out.", "The hull is built from a list of measured and predicted phases of these elements, in the same method. Most of those were relaxed by a learned potential and then loosely by DFT, which in a few left the potential's cell as it was.", "In our tests the cohesive energies of 22 transition metals missed by 0.4 eV per atom on average, and a compound carries its elements' errors in proportion.", "The states at the Fermi level are averaged over about 0.1 eV.", "Our list of phases has no other structure of this formula, so none was compared."], "structure": {"cell": {"a": 4.063, "c": 6.936}, "sites": [["Ti", "2a", 0, 0, 0], ["Ir", "2c", 0, 0.5, 0.25], ["Pd", "2d", 0, 0.5, 0.75], ["Zn", "2b", 0, 0, 0.5]], "relaxed_in": "r²SCAN", "before_relaxation": {"source": "a calculated one from the Alexandria database", "space_group": "I-4m2", "cell": {"a": 4.092, "c": 7.013}, "sites": [["Ti", "2a", 0, 0, 0], ["Ir", "2c", 0, 0.5, 0.25], ["Pd", "2d", 0, 0.5, 0.75], ["Zn", "2b", 0, 0, 0.5]]}}, "values": {"formation_energy_eV_per_atom": -0.715, "energy_above_hull_meV_per_atom": 61, "cohesive_energy_eV_per_atom": 5.06, "band_gap_eV": 0.0, "states_at_fermi_level_per_eV_per_atom": 0.32, "unenhanced_sommerfeld_coefficient_mJ_per_K2_per_mol_of_atoms": 0.76, "density_g_per_cm3": 11.95, "volume_Å3_per_atom": 14.31, "magnetic_order": "none", "formation_energy_with_spin_orbit_eV_per_atom": -0.705, "band_gap_with_spin_orbit_eV": 0.0, "states_at_fermi_level_with_spin_orbit_per_eV_per_atom": 0.33, "dimensions_of_bonding": 3, "is_polar": false, "nearest_neighbours_Å": {"Ir–Zn": 2.67, "Ti–Ir": 2.67, "Ti–Pd": 2.67}, "neighbours": {"Ti": "4 Ir at 2.67 Å, 4 Pd at 2.67 Å and 4 Zn at 2.87 Å [cuboctahedron]", "Ir": "4 Ti at 2.67 Å, 4 Zn at 2.67 Å and 4 Pd at 2.87 Å [cuboctahedron]", "Pd": "4 Ti at 2.67 Å, 4 Zn at 2.67 Å and 4 Ir at 2.87 Å [cuboctahedron]", "Zn": "4 Ir at 2.67 Å, 4 Pd at 2.67 Å and 4 Ti at 2.87 Å [cuboctahedron]"}, "lowest_mixture_of_other_formulas": [{"formula": "TiIr", "space_group": "Cmmm", "share_of_atoms": 0.5, "formation_energy_eV_per_atom": -0.957, "structure_is_from": "OQMD"}, {"formula": "PdZn", "space_group": "P4/mmm", "share_of_atoms": 0.5, "formation_energy_eV_per_atom": -0.596, "structure_is_from": "the Materials Project"}], "energy_above_that_mixture_meV_per_atom": 61}, "notes_on_the_results": {"notes": ["The formation energy is relative to ω-Ti (lower in r²SCAN than its usual form), fcc Ir, fcc Pd (ferromagnetic in r²SCAN, unlike the real metal; the moments lower that metal by about 10 meV per Pd atom) and hcp Zn.", "No lower state came from starting with parallel or opposed spins."]}, "run_times": {"relaxation_and_ground_state": ["The learned potential PET-MAD, first guess at the structure, which DFT may not use (4 atoms): 10 s on 4 vCPUs (AMD EPYC).", "r²SCAN single point, 8 runs: from 7 s (4 atoms, 144 k-points, spin-polarised) to 26 s (8 atoms, 288 k-points, spin-polarised, light settings) on 4 vCPUs (AMD EPYC), summing to 1.8 min.", "r²SCAN relaxation (4 atoms, 9×9×9 k-mesh, 5 steps): 13 s on 4 vCPUs (AMD EPYC).", "r²SCAN relaxation (4 atoms, 3,888 k-points, 4 steps): 12 s on 16 vCPUs (AMD EPYC).", "r²SCAN single point with band energies (4 atoms, 800 k-points, bands at 301 k-points): 19 s on 4 vCPUs (AMD EPYC).", "r²SCAN single point with density of states (4 atoms, 14×14×14 k-mesh): 23 s on 4 vCPUs (AMD EPYC).", "r²SCAN+SOC single point with density of states (4 atoms, 14×14×14 k-mesh): 24 s on 16 vCPUs (AMD EPYC).", "Together these used 21 vCPU-minutes."]}}